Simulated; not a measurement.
{"formula": "Na3OI", "space_group": "Pm-3m", "property": "spin–orbit splittings at the band edges", "method": {"name": "r²SCAN with spin–orbit coupling", "program": "dft", "known_error": "In our tests on 11 semiconductors with no atom heavier than tellurium, r²SCAN's split-off energies were typically 5% under the measured ones (in Carrier and Wei, arXiv:cond-mat/0403409), while its gaps are usually too narrow, and its spin splittings have had only one test against measurement (Sakano et al., arXiv:1205.3005)."}, "notes": ["The bands, and so the gap, were made self-consistent with spin–orbit coupling, with no atom moved.", "The crystal has an inversion, which with time reversal keeps every level twofold, so no band's spins are split.", "The remaining notes are on the crystal's structure and ground state.", "The gap in r²SCAN is typically 20 to 30% too narrow, by our tests."], "caution": "The crystal's structure or ground state is in some doubt; see the notes after the results.", "values": {"r²SCAN_gap_without_the_coupling_eV": 2.83, "r²SCAN_gap_with_the_coupling_eV": 2.8, "valence_top_at": "Γ", "conduction_bottom_at": "Γ", "valence_split_off_energy_eV": 0.1, "valence_spin_splitting_meV": 0, "valence_spin_splitting_coefficient_α_eV_Å": 0, "conduction_spin_splitting_meV": 0, "conduction_spin_splitting_coefficient_α_eV_Å": 0}, "structure": {"cell": {"a": 4.667}, "sites": [["Na", "3c", 0, 0.5, 0.5], ["O", "1b", 0.5, 0.5, 0.5], ["I", "1a", 0, 0, 0]], "relaxed_in": "r²SCAN", "starting_structure": "a calculated one from the Open Quantum Materials Database"}, "ground_state": {"method": "r²SCAN", "program": "dft", "energy_above_hull_meV_per_atom": 0, "magnetic_order": "none"}, "notes_on_the_results": {"notes": ["Without the coupling, the valence edge at Γ is a threefold level. With it, the edge there is fourfold, counting spins, and a twofold level lies 103 meV lower, which is the split-off energy.", "Without the coupling, the conduction edge isn't a threefold level that lies clear of the other bands, so it gets no split-off energy.", "The remaining notes are on the crystal's structure and ground state.", "Learned potentials relaxed some other structures of this formula and put them higher, and DFT didn't calculate them, so one may still be lower."]}, "run_times": {"this_property": ["r²SCAN+SOC single point with band energies (5 atoms, 5×5×5 k-mesh, with a search for the band edges over many further k-points): 5 s on 16 vCPUs (AMD EPYC)."]}}